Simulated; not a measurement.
{"material": "amorphous Sc₀.₈La₀.₂O₁.₅ on GaN", "family": "amorphous insulators on GaN and silicon carbide", "design": {"channel": "GaN", "host": "Sc", "guest": "La", "share": 0.2, "nitrogen": 0}, "what": "one cell of amorphous Sc₀.₈La₀.₂O₁.₅", "formula": "La8Sc32O60", "method": "Quenched from the melt with the learned potential PET-MAD, which also gave the vibrations, and relaxed with its cell in r²SCAN (our DFT code). The gap with vibrations is from one snapshot, so its difference from the gap at rest is noisy. A gap is at Γ. It passes over one filled level for every 20 anions, and up to as many empty ones that are spread over fewer than ten atoms. Our DFT code is version 0.2.0, and VASP is version 6.6.1, in our patched build r10. PET-MAD gives forces in two ways, as the gradient of its energy and by a quicker direct prediction, which needn't agree with it. This cell was quenched with the gradient, and the glasses in the method's own check against measurements with the direct forces. The optical permittivity is from r²SCAN in VASP.", "check_against_measurements": {"summary": "Barriers for holes were compared with 18 photoemission values from three groups, mostly of simple oxides on GaN. A change of insulator within one group's values was 0.63 eV off, against 1.03 eV for predicting no change, but among the metal oxides alone it was hardly better than predicting no change. Barriers for electrons failed the same check (1.6 eV off, no better than no change), and oxynitrides, the interface's own dipole and the other properties are unchecked.", "properties": {"barrier for holes": {"bar": "missed, with an error in a change of 0.63 eV, where 0.5 was allowed and predicting no change gives 1.03", "least_change_taken_as_resolved": "0.65 eV"}}, "failed": {"barrier for electrons": "an error in a change of 1.63 eV, against a bar of 0.50 and 1.60 for predicting no change"}}, "known_limit": "Against 12 measured cases on GaN and SiC, ten of this method's conduction edges were within about 0.8 eV, as often high as low. MgO's was about 3 eV too low, and that of an oxide of Al and Ti 1.5 eV too high. So a change in the barrier for electrons between insulators was no better than predicting none.", "caveats": ["By our own rule, a cell is partly crystallised if its cations' strongest Bragg peak is over half a perfect crystal's. Glassy ones have 0.15 to 0.4 of it, and some lie between.", "The hybrid's gaps of these glasses can miss those of real films by about 2 eV either way. Silica's is 9.9 eV against a measured 8.9 (Afanas'ev and Stesmans, 2000), and MgO's barriers on GaN are 2.3 eV for holes and 0.1 for electrons, against a measured 1.2 and 2.8 (Supardan and colleagues, 2019)."], "quench_ps": 13.8, "partly_crystallised": false, "density_g_cm3": 4.271, "optical_permittivity_zz": 4.242, "gap_ev": {"r2scan": 4.102, "hse06": 5.231, "dielectric_dependent_pbe0": 5.851, "dielectric_dependent_pbe0_with_vibrations": 5.658}, "cations": {"La": {"anions_around": 7.0, "median_bond_angstrom": 2.487}, "Sc": {"anions_around": 5.469, "median_bond_angstrom": 2.086}}, "largest_force_left_ev_angstrom": 0.031, "structure_from_learned_potential": {"lattice_angstrom": [[11.091, 0.0, 0.0], [0.0, 11.091, 0.0], [0.0, 0.0, 11.091]], "sites_fractional": [["O", 0.3677, 0.3359, 0.868], ["Sc", 0.9628, 0.6092, 0.6347], ["O", 0.41, 0.8884, 0.2973], ["O", 0.0013, 0.1772, 0.5828], ["Sc", 0.2722, 0.9739, 0.4018], ["Sc", 0.5906, 0.9302, 0.3552], ["O", 0.3402, 0.9652, 0.759], ["Sc", 0.6146, 0.2489, 0.7515], ["O", 0.247, 0.109, 0.5177], ["O", 0.2319, 0.4666, 0.2146], ["Sc", 0.0942, 0.3485, 0.1584], ["O", 0.5417, 0.4273, 0.6844], ["Sc", 0.5089, 0.8019, 0.1337], ["O", 0.1215, 0.96, 0.0482], ["O", 0.173, 0.1464, 0.8021], ["La", 0.6941, 0.6881, 0.8763], ["Sc", 0.0296, 0.9817, 0.2452], ["Sc", 0.1586, 0.5671, 0.8692], ["O", 0.8704, 0.801, 0.9771], ["Sc", 0.8577, 0.4445, 0.373], ["O", 0.7235, 0.0086, 0.9656], ["O", 0.731, 0.924, 0.4706], ["Sc", 0.4299, 0.5215, 0.8191], ["La", 0.0238, 0.1317, 0.956], ["O", 0.774, 0.614, 0.6894], ["O", 0.5727, 0.7556, 0.4288], ["O", 0.9382, 0.8242, 0.2439], ["O", 0.5704, 0.5372, 0.9264], ["O", 0.5498, 0.8225, 0.9624], ["Sc", 0.5599, 0.2182, 0.3094], ["Sc", 0.9416, 0.4122, 0.9287], ["O", 0.6013, 0.2334, 0.9252], ["La", 0.3553, 0.3442, 0.5796], ["O", 0.4648, 0.3851, 0.1415], ["O", 0.7547, 0.2782, 0.3755], ["O", 0.7563, 0.4989, 0.2264], ["O", 0.9148, 0.265, 0.835], ["O", 0.4722, 0.344, 0.4022], ["O", 0.1096, 0.4336, 0.9942], ["Sc", 0.7821, 0.9697, 0.8071], ["Sc", 0.4015, 0.462, 0.2896], ["Sc", 0.5774, 0.0969, 0.0504], ["La", 0.1361, 0.9984, 0.6658], ["O", 0.4582, 0.175, 0.6915], ["O", 0.4675, 0.6327, 0.2381], ["O", 0.9022, 0.0515, 0.1315], ["Sc", 0.7315, 0.7598, 0.552], ["O", 0.9305, 0.3012, 0.0826], ["Sc", 0.7872, 0.91, 0.1062], ["Sc", 0.0292, 0.7551, 0.3999], ["O", 0.4049, 0.0437, 0.9765], ["O", 0.1029, 0.9165, 0.423], ["O", 0.3129, 0.5575, 0.9727], ["O", 0.095, 0.6783, 0.0232], ["O", 0.6221, 0.954, 0.1792], ["O", 0.6785, 0.2075, 0.1637], ["O", 0.4463, 0.1346, 0.1945], ["Sc", 0.0978, 0.1979, 0.4258], ["La", 0.9042, 0.6404, 0.1373], ["O", 0.0101, 0.492, 0.774], ["O", 0.6966, 0.7352, 0.1668], ["O", 0.9704, 0.9681, 0.814], ["La", 0.7949, 0.1202, 0.5121], ["O", 0.2081, 0.7022, 0.3017], ["O", 0.7197, 0.5649, 0.453], ["Sc", 0.2956, 0.0722, 0.1262], ["O", 0.9892, 0.5759, 0.3253], ["La", 0.5077, 0.9733, 0.6346], ["Sc", 0.6442, 0.6269, 0.3009], ["O", 0.4162, 0.7098, 0.7686], ["Sc", 0.1591, 0.5262, 0.3992], ["O", 0.9422, 0.0999, 0.3547], ["O", 0.1813, 0.3569, 0.4666], ["O", 0.2098, 0.2279, 0.0747], ["Sc", 0.9503, 0.3257, 0.6715], ["O", 0.3425, 0.554, 0.4508], ["O", 0.8186, 0.5306, 0.9726], ["Sc", 0.7024, 0.4732, 0.6064], ["O", 0.1189, 0.6441, 0.5371], ["Sc", 0.3878, 0.8452, 0.8948], ["O", 0.327, 0.8342, 0.531], ["O", 0.6846, 0.843, 0.7145], ["O", 0.1864, 0.0836, 0.2774], ["O", 0.6878, 0.0836, 0.7044], ["O", 0.5562, 0.086, 0.4385], ["Sc", 0.2686, 0.6945, 0.6522], ["Sc", 0.3815, 0.7252, 0.3894], ["Sc", 0.3185, 0.3815, 0.0296], ["Sc", 0.8545, 0.2065, 0.2271], ["O", 0.1431, 0.7469, 0.7863], ["La", 0.6578, 0.3975, 0.0517], ["O", 0.9172, 0.4589, 0.548], ["O", 0.3374, 0.7991, 0.0654], ["O", 0.763, 0.3089, 0.6495], ["O", 0.2689, 0.5242, 0.7199], ["Sc", 0.3472, 0.1498, 0.8375], ["Sc", 0.2448, 0.6595, 0.1253], ["O", 0.9969, 0.3233, 0.3087], ["Sc", 0.0479, 0.8341, 0.9351], ["O", 0.9084, 0.7542, 0.5359]]}, "structure_after_r2scan": {"lattice_angstrom": [[10.695, -0.036, -0.109], [-0.036, 11.315, -0.001], [-0.109, -0.001, 11.277]], "sites_fractional": [["O", 0.3642, 0.3384, 0.8751], ["Sc", 0.9688, 0.6154, 0.6378], ["O", 0.4187, 0.8794, 0.2992], ["O", 0.9978, 0.1841, 0.5843], ["Sc", 0.2796, 0.9724, 0.3976], ["Sc", 0.5964, 0.9304, 0.3564], ["O", 0.3329, 0.9681, 0.7548], ["Sc", 0.6189, 0.2534, 0.7572], ["O", 0.2443, 0.1093, 0.5073], ["O", 0.2324, 0.4596, 0.2223], ["Sc", 0.0902, 0.3449, 0.1561], ["O", 0.5438, 0.4317, 0.696], ["Sc", 0.5207, 0.8056, 0.1355], ["O", 0.1434, 0.9618, 0.9971], ["O", 0.1647, 0.155, 0.7962], ["La", 0.6907, 0.6871, 0.8765], ["Sc", 0.0199, 0.9792, 0.2758], ["Sc", 0.1574, 0.5696, 0.8722], ["O", 0.8702, 0.8028, 0.9714], ["Sc", 0.8497, 0.4402, 0.3736], ["O", 0.7461, 0.0235, 0.9705], ["O", 0.7223, 0.9361, 0.4948], ["Sc", 0.4296, 0.5168, 0.8279], ["La", 0.0055, 0.1241, 0.9513], ["O", 0.7708, 0.6249, 0.6852], ["O", 0.5926, 0.7523, 0.4214], ["O", 0.9383, 0.8209, 0.2461], ["O", 0.571, 0.5383, 0.9384], ["O", 0.5655, 0.8407, 0.9674], ["Sc", 0.5471, 0.2148, 0.2989], ["Sc", 0.9408, 0.4098, 0.9276], ["O", 0.6028, 0.2342, 0.9276], ["La", 0.3597, 0.353, 0.581], ["O", 0.4692, 0.3759, 0.1508], ["O", 0.75, 0.2767, 0.3693], ["O", 0.7628, 0.5014, 0.2221], ["O", 0.9109, 0.2687, 0.8304], ["O", 0.4544, 0.3295, 0.3996], ["O", 0.1071, 0.4405, 0.0035], ["Sc", 0.7716, 0.9677, 0.8095], ["Sc", 0.4081, 0.4604, 0.2933], ["Sc", 0.5837, 0.0959, 0.0467], ["La", 0.1293, 0.0082, 0.6618], ["O", 0.454, 0.1851, 0.6924], ["O", 0.4684, 0.6326, 0.2358], ["O", 0.9156, 0.0489, 0.1419], ["Sc", 0.7273, 0.7714, 0.5612], ["O", 0.9208, 0.2985, 0.0795], ["Sc", 0.7963, 0.9074, 0.1036], ["Sc", 0.0341, 0.7466, 0.4], ["O", 0.4087, 0.0457, 0.9663], ["O", 0.1072, 0.9087, 0.4313], ["O", 0.3156, 0.5519, 0.9801], ["O", 0.1041, 0.6849, 0.0161], ["O", 0.6355, 0.9547, 0.1843], ["O", 0.6776, 0.2052, 0.1624], ["O", 0.4434, 0.1214, 0.1836], ["Sc", 0.095, 0.2075, 0.4358], ["La", 0.9133, 0.6401, 0.1341], ["O", 0.01, 0.4896, 0.7758], ["O", 0.7023, 0.7335, 0.1605], ["O", 0.9613, 0.965, 0.8003], ["La", 0.7836, 0.1338, 0.517], ["O", 0.2114, 0.6975, 0.2998], ["O", 0.692, 0.529, 0.4416], ["Sc", 0.2857, 0.0639, 0.109], ["O", 0.9876, 0.5725, 0.3281], ["La", 0.5022, 0.9854, 0.6294], ["Sc", 0.6506, 0.6275, 0.2973], ["O", 0.4113, 0.7136, 0.7878], ["Sc", 0.1596, 0.5215, 0.3999], ["O", 0.9376, 0.1029, 0.3684], ["O", 0.1649, 0.3649, 0.4894], ["O", 0.2022, 0.2251, 0.0741], ["Sc", 0.9561, 0.3334, 0.6726], ["O", 0.3508, 0.5492, 0.4486], ["O", 0.824, 0.5332, 0.9719], ["Sc", 0.7049, 0.4772, 0.6066], ["O", 0.1248, 0.6423, 0.5337], ["Sc", 0.3934, 0.8597, 0.8992], ["O", 0.3422, 0.8289, 0.5309], ["O", 0.6678, 0.8462, 0.7186], ["O", 0.1896, 0.0542, 0.2634], ["O", 0.6851, 0.0889, 0.7111], ["O", 0.5452, 0.0836, 0.4285], ["Sc", 0.2721, 0.6977, 0.6586], ["Sc", 0.3858, 0.7213, 0.3901], ["Sc", 0.3174, 0.379, 0.035], ["Sc", 0.8548, 0.2026, 0.2289], ["O", 0.1215, 0.7322, 0.7715], ["La", 0.664, 0.3949, 0.0555], ["O", 0.9092, 0.4666, 0.5521], ["O", 0.3457, 0.7996, 0.0631], ["O", 0.7611, 0.3115, 0.646], ["O", 0.2703, 0.5298, 0.7225], ["Sc", 0.3434, 0.1562, 0.8358], ["Sc", 0.2577, 0.6595, 0.1242], ["O", 0.9987, 0.319, 0.307], ["Sc", 0.0496, 0.8317, 0.9165], ["O", 0.9049, 0.7474, 0.5276]]}, "run_times": ["r²SCAN and HSE06 on the channel's crystal in our DFT code (4 atoms): 11 s on 16 vCPUs (Intel Xeon).", "melt and quench of the insulator on the channel with PET-MAD, 10 runs (287 atoms): 689 to 2,045 s each on 16 vCPUs (AMD EPYC, Intel Xeon).", "r²SCAN relaxation of the stack in our DFT code, 10 runs (377 atoms): 352 to 1,118 s each on 16 vCPUs (AMD EPYC, Intel Xeon).", "melt, quench and vibrations of the glass with PET-MAD, on its energy's gradient, 6 runs (100 atoms): 3,072 to 4,235 s each on 4 vCPUs (AMD EPYC).", "r²SCAN relaxation of the glass in our DFT code, 6 runs (100 atoms): 103 to 663 s each on 16 vCPUs (AMD EPYC, Intel Xeon).", "levels of the glass in our DFT code, once with HSE06 and twice with dielectric-dependent PBE0, 6 runs (100 atoms): 262 to 546 s each on 16 vCPUs (AMD EPYC, Intel Xeon)."]}